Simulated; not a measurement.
{"formula": "La3Ni2Cu2Ge2Si2", "space_group": "Immm", "property": "orbital make-up of the electronic states", "method": {"name": "r²SCAN, with Löwdin's projections of the states", "program": "our DFT code", "known_error": "In our tests on 61 crystals, our DFT code and VASP agreed within 0.05 eV on a centre and 1 point on a share nine times in ten, but another choice of orbitals often changes a share by 10 to 60% of itself, and typically moves a centre by 0.1 eV, or by 0.3 for an early metal's d and 0.7 for a metal's p."}, "notes": ["Our DFT code projects the states on free atoms' orbitals, made orthogonal by Löwdin's method, and our own script averages over energy, so counts and shares are approximate.", "A shell's centre is the mean energy of the middle 80% of its filled states, over all its element's atoms, and its marks are the means around their 10% and 90% points. Its count includes its share of the bonds, so a formally empty shell has one too.", "Energies are from the Fermi level, and states are counted down to −12 eV, or −17 for La 5d, Ge 4s, Ge 4p and Si 3p. A shell may have gaps between its marks, so its centre is a mean and needn't be a level. Weight in a distant band can pull a mark far out, and the centre too.", "Densities of states are of both spins, and are converged to about 5%, except beside narrow peaks and in dips. Those at the Fermi level are averaged over about 0.1 eV, so beside a steep edge they take in its tail.", "The rest of the states lies in shells that aren't named, such as most elements' outer s, or in no orbital, as between the atoms. Most metals' empty p shells aren't projected on, so their neighbours' counts and shares take in part of that weight.", "The d shell of La is wide enough to take in part of the neighbours' states, so its weight in the filled states and at the Fermi level can be too high.", "The f shell of La is empty in the free atom, so its count is mixed in from other states, and its weight in the filled states and at the Fermi level depends much on the projection."], "structure": {"cell": {"a": 4.181, "b": 4.249, "c": 23.974}, "sites": [["La", "2a", 0, 0, 0], ["La", "4j", 0.5, 0, 0.1513], ["Ni", "4j", 0.5, 0, 0.3995], ["Cu", "4i", 0, 0, 0.2491], ["Ge", "4i", 0, 0, 0.4461], ["Si", "4j", 0.5, 0, 0.3033]], "relaxed_in": "r²SCAN", "starting_structure": "a calculated one from the Open Quantum Materials Database"}, "values": {"filled_shells": {"La 5d": {"electrons_per_atom": 2.2, "centre_eV": -2.46, "lower_mark_eV": -7.5, "upper_mark_eV": -0.3}, "La 4f": {"electrons_per_atom": 0.2, "centre_eV": -1.59, "lower_mark_eV": -4.7, "upper_mark_eV": -0.2}, "Ni 3d": {"electrons_per_atom": 8.9, "centre_eV": -1.69, "lower_mark_eV": -2.7, "upper_mark_eV": -0.7}, "Cu 3d": {"electrons_per_atom": 9.7, "centre_eV": -3.41, "lower_mark_eV": -4.2, "upper_mark_eV": -2.3}, "Ge 4s": {"electrons_per_atom": 1.4, "centre_eV": -8.41, "lower_mark_eV": -9.6, "upper_mark_eV": -5.3}, "Ge 4p": {"electrons_per_atom": 3.1, "centre_eV": -2.33, "lower_mark_eV": -6.1, "upper_mark_eV": -0.4}, "Si 3p": {"electrons_per_atom": 3.2, "centre_eV": -2.83, "lower_mark_eV": -5.6, "upper_mark_eV": -0.5}}, "states_at_the_fermi_level_per_eV_per_atom": 0.53, "mean_states_per_eV_per_atom_in_ranges_from_the_fermi_level": {"−1.5 to 0 eV": 0.89, "−0.3 to 0 eV": 0.7, "0 to 0.3 eV": 0.49, "0 to 1.5 eV": 0.41}, "shares_at_the_fermi_level_percent": {"La 5d": 32, "Ni 3d": 21, "Ge 4p": 15, "Si 3p": 14, "La 4f": 4, "Cu 3d": 4, "the rest": 9}, "states_at_the_fermi_level_per_eV_per_atom_of_its_element": {"La 5d": 0.63, "La 4f": 0.078, "Ni 3d": 0.63, "Cu 3d": 0.11, "Ge 4s": 0.014, "Ge 4p": 0.44, "Si 3p": 0.41}}, "ground_state": {"method": "r²SCAN", "program": "our DFT code", "energy_above_hull_meV_per_atom": 59, "magnetic_order": "none"}, "notes_on_the_results": {"notes": ["Within 1.5 eV of the Fermi level the density of states, per eV and atom and averaged over about 0.1 eV, is highest (1.53) at the lower end of that range. Within 1.5 eV of the Fermi level it is lowest (0.20) at the upper end of that range."]}, "run_times": {"this_property": ["Our DFT code, r²SCAN single point with density of states (11 atoms, 9×9×9 k-mesh, 16×16×16 k-mesh for the density of states): 75 s on 16 vCPUs (AMD EPYC)."]}}